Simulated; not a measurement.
{"formula": "CaLaAg", "space_group": "I4mm", "property": "electric field gradients and quadrupole couplings", "method": {"name": "r²SCAN", "program": "dft", "known_error": "In our tests on 74 crystals, none a known magnet or with a U, 83 quadrupole couplings lay typically 10% from the measured ones, but small ones can be far off, and in four salts with nearly degenerate d orbitals Fe's Mössbauer splittings were mostly 1.6 to 3 times too large."}, "notes": ["The gradients are for atoms at rest. Vzz is the tensor's principal value of largest size. A coupling is the size of eQVzz/h, for the isotope's tabulated quadrupole moment Q (Stone, IAEA, INDC(NDS)-0833, 2021).", "The gradients are those of the magnetic state, whose order, uneven filling of the orbitals or slight distortion can give a site a gradient or an asymmetry that the structure's symmetry forbids. Where it makes a site's atoms differ, the largest is given. An NQR line leaves out the hyperfine field of that order, which would split it."], "caution": "Some of these results are doubtful; see the notes after them.", "structure": {"cell": {"a": 3.708, "c": 13.804}, "sites": [["Ca", "2a", 0, 0, 0], ["La", "2a", 0, 0, 0.2705], ["Ag", "2a", 0, 0, 0.632]], "relaxed_in": "r²SCAN", "starting_structure": "a calculated one from the Alexandria database"}, "values": {"sites": {"Ca": {"Vzz_1e21_V_per_m2": -0.49, "asymmetry": 0.0, "isotope": "43Ca", "quadrupole_coupling_size_MHz": 0.483, "highest_NQR_line_MHz": 0.104}, "La": {"Vzz_1e21_V_per_m2": -6.27, "asymmetry": 0.0, "Vzz_axis": "along c", "isotope": "139La", "quadrupole_coupling_size_MHz": 31.2, "highest_NQR_line_MHz": 6.7}, "Ag": {"Vzz_1e21_V_per_m2": 1.39, "asymmetry": 0.0}}}, "ground_state": {"method": "r²SCAN", "program": "dft", "energy_above_hull_meV_per_atom": null, "magnetic_order": "antiferromagnetic"}, "notes_on_the_results": {"notes": ["At Ca and Ag, a coarser mesh of k-points may change the gradient by up to a quarter, or by 0.04 × 10²¹ V/m² where it is small.", "The remaining notes are on the crystal's structure and ground state.", "Each spin is spread over several atoms or lies between them. The spin density's absolute value adds up to 0.61 μB per formula unit, and the moments within atomic spheres, without their signs, to 0.18. The state that counts as parallel spins has a net moment of 0.59 μB per formula unit. DFT often gives a metal weak moments that the real one lacks, so this one's may not be real."]}, "run_times": {"this_property": ["r²SCAN single point with electric field gradients, with its SCF unconverged, 2 runs (6 atoms, 2,048 k-points, spin-polarised): 12 to 27 min each on 4 vCPUs (Intel Xeon).", "r²SCAN single point with electric field gradients, 2 runs (6 atoms, spin-polarised): 2.8 min (2,048 k-points) and 3.4 min (972 k-points) on 16 vCPUs (Intel Xeon).", "r²SCAN single point with electric field gradients (6 atoms, 972 k-points, spin-polarised): 13 min on 4 vCPUs (Intel Xeon).", "Together these used 5.1 vCPU-hours."]}}